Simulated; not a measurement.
{"step": "NbCl4* → NbCl3* + Cl*", "face": "NbSi₂(10-12)", "about": "Part of a network of reactions for the thermal atomic layer deposition of NbSi2 on itself. The slab was cut from the crystal at rev-vdW-DF2's lattice (a = 4.810, c = 6.607 Å), and is 7.6 Å thick, with its lowest 52% of atoms held and Si outermost. In rev-vdW-DF2 it had the lowest surface energy, by only 1 to 3%, of 24 endings of 6 low-index faces that aren't polar, each in its smallest cell, at chemical potentials midway between those of the film's equilibria with its two neighbouring solids. In rev-vdW-DF2's tests of this slab with Cl, CO and an adatom, a finer k-mesh than the energies' moved an energy of adsorption by up to 0.006 eV (0.5%), a wider cell (where the site was the same) by 0.01 eV (1.0%), and more held layers by 0.03 eV (2.5%), where the percentages are of those energies' mean size.", "method": "Plane-wave PAW DFT in our DFT code. rev-vdW-DF2 made the structures and vibrations, from starts that learned potentials proposed, and r²SCAN+rVV10, optB88-vdW and RPBE are single points on those structures. optB88-vdW is close kin to rev-vdW-DF2, so their agreement shows little, and RPBE has no dispersion, so it binds large fragments too weakly. A star marks what is adsorbed. Each fragment is alone in its cell on a clean face, where a film that grows is crowded and rough. Energies are electronic, with no zero-point energy unless they say so. The slab is Nb27Si60, with its lowest 45 atoms held, in a cell of 1.53 nm² by 25 Å, with a dipole correction. Its k-mesh is 2×2 shifted for structures and 3×3 shifted for energies, which are extrapolated from a Gaussian smearing of 0.2 eV. Each energy had a search for lower electronic states. rev-vdW-DF2's also tested for a magnet, and the other methods have spin only where it found one. Wavenumbers are with the slab held still, so by the reduced mass the stretch of a bond to one of its atoms is too low, by up to about half where that atom is much the lighter. Reactants and products are each at their lowest found, and apart, from runs that aren't among those timed here. Atoms count as bonded within 1.22 times the sum of their covalent radii plus 0.1 Å, and hollows of different stacking aren't told apart.", "search": "The learned potential PET-MAD began 18 scans and 40 guesses with the bonds half made, and refined the lowest, which it also tried at 24 other places. Another learned potential climbed from 32 copies of the lowest tops. DFT tried 4 of the lowest paths, and a lower one may exist. Moves between sites and conformers are taken to be faster than the step. One calculator jumped between all these structures, which is the likely cause of any warning on its trajectory's energy.", "known_errors": ["Against 15 barriers of small molecules on Ru, Rh, Ir and NiAl, derived from measurements (three are those of functionals that match molecular beams, one of them RPBE), the mean absolute error was 0.41 eV (46% of the mean size) in rev-vdW-DF2, 0.50 (55%) in r²SCAN+rVV10, 0.35 (39%) in optB88-vdW and 0.16 (18%) in RPBE. On average rev-vdW-DF2 put the 7 from the gas 0.56 eV (77%) too low, the 5 splittings on the surface 0.29 eV (31%) too low and the 3 recombinations 0.28 eV (22%) too high. In rev-vdW-DF2, 29 differences between them of over 0.2 eV (0.87 on average) were 58% off, and 86% had the right sign. So rev-vdW-DF2 missed our pass mark (0.2 eV and 25%, with differences under 50% off and 85% right in sign). RPBE met it. Trends between faces are barely tested. No measured case had a halogen, a precursor or a large ligand, or was on Mo or a silicide.", "In all 26 whole reactions that were checked against tabulated enthalpies (of metal halides, carbonyls and RuO₄), all four methods put the way from the gaseous precursor to the film too far uphill, by a mean 1.6 to 1.9 eV a molecule (47% to 57% of the mean size). Their spread doesn't show this error, and how it's shared among the steps is unknown.", "A random 162 steps were searched again on PET-MAD alone, about three times as hard and from another seed. In rev-vdW-DF2 its top was over 0.1 eV lower (about 14% of a typical barrier) in 24, and that much higher in 11. Only 10 of the lower ones were converged saddles that lead to the products, and those were at most 0.5 eV lower.", "As a test of the program alone, VASP made r²SCAN+rVV10 single points on the same structures for 1099 steps of smaller fragments without spin. Its barriers differed from our DFT code's by a mean 0.004 eV (0.6% of their mean size), and by at most 0.03."], "outcome": "The top is a saddle that was converged on DFT's forces, with a negative curvature along its mode. DFT relaxations from its two sides gave the structures before and after it. Those could stop at 0.05 eV/Å, so either may be a shelf and no true minimum. The saddle's mode hardly changes the reacting Nb–Cl distance, so it's mainly another motion, such as a turn, a slide or an approach to the slab.", "top_above_the_reactants_eV": {"rev-vdW-DF2": 0.12, "r²SCAN+rVV10": 0.17, "optB88-vdW": 0.09, "RPBE": 0.05, "range": "0.12 eV, 112% of their mean size (0.08 eV without RPBE)"}, "reaction_energy_eV": {"rev-vdW-DF2": -0.73, "r²SCAN+rVV10": -0.98, "optB88-vdW": -0.77, "RPBE": -0.77, "range": "0.25 eV, 31% of their mean size (0.25 eV without RPBE)", "signs": "agree"}, "rates": {"about": "By transition-state theory, at kT/h over the highest in free energy of the top and the two sides, with no tunnelling, diffusion or count of equivalent paths. Where two fragments meet, a constant is per site, and is to be multiplied by both coverages. The adsorbate's atoms vibrate harmonically on a rigid slab, with imaginary modes and those under 50 cm⁻¹ raised to that, which understates the entropy of what is loosely bound.", "°C": [200, 300, 400], "forward": {"rev-vdW-DF2_zero_point_change_to_the_top_eV": -0.01, "rev-vdW-DF2_prefactor_over_the_top_at_300_°C_per_s": "5.5e+12", "log10_rate_constant_per_s": {"rev-vdW-DF2": [11.5, 11.7, 11.9], "r²SCAN+rVV10": [11.0, 11.3, 11.6], "optB88-vdW": [11.9, 12.1, 12.2], "RPBE": [12.3, 12.4, 12.5], "range": [1.3, 1.1, 0.9], "range_without_RPBE": [0.9, 0.8, 0.6]}}, "backward": {"rev-vdW-DF2_zero_point_change_to_the_top_eV": -0.02, "rev-vdW-DF2_prefactor_over_the_top_at_300_°C_per_s": "4.0e+12", "log10_rate_constant_per_s": {"rev-vdW-DF2": [3.7, 5.3, 6.4], "r²SCAN+rVV10": [0.6, 2.7, 4.2], "optB88-vdW": [3.6, 5.2, 6.3], "RPBE": [4.0, 5.6, 6.6], "range": [3.4, 2.9, 2.4], "range_without_RPBE": [3.1, 2.6, 2.2]}}}, "in_rev-vdW-DF2": {"apart": {"NbCl4*": "Nb to 2 Nb and 5 Si; Cl to 1 Si (×2); Cl to 1 Nb (×2)", "NbCl3*": "Nb to 2 Nb and 4 Si; Cl to 1 Nb (×2)", "Cl*": "Cl to 1 Nb and 1 Si"}, "along_the_path": {"before": {"eV_against_the_top_on_the_structures_mesh": -0.12, "parting_Nb1–Cl3_Å": 2.75, "bonded": "Nb to 2 Nb and 5 Si; Cl to 1 Nb (×2); Cl to 1 Si (×2)"}, "top": {"eV_against_the_top_on_the_structures_mesh": 0.0, "parting_Nb1–Cl3_Å": 3.67, "bonded": "Nb to 2 Nb and 5 Si; Cl to 1 Nb (×2); Cl to 1 Si (×2)"}, "after": {"eV_against_the_top_on_the_structures_mesh": -0.22, "parting_Nb1–Cl3_Å": 4.09, "bonded": "Nb to 2 Nb and 4 Si; Cl to 1 Nb (×2); Cl to 1 Si"}}, "at_the_top": {"bonds_to_the_slab_Å": {"Nb1–Si(s)": [2.53, 2.54, 2.77, 2.82, 3.02], "Nb1–Nb(s)": [2.98, 3.12], "Cl2–Nb(s)": [2.6], "Cl3–Si(s)": [2.12], "Cl4–Nb(s)": [2.63], "Cl5–Si(s)": [2.72]}, "own_bonds_Å": {"Nb1–Cl2": 2.61, "Nb1–Cl4": 2.55, "Nb1–Cl5": 2.5}, "bader_charge_e": -1.22, "bader_charges_e": {"Nb1": 1.25, "Cl2": -0.59, "Cl3": -0.71, "Cl4": -0.6, "Cl5": -0.57}, "work_function_eV": {"clean": 4.98, "with_it": 5.44}, "d_band_centre_of_the_bonded_atoms_when_clean_eV": 0.64, "largest_move_of_a_slab_atom_Å": 0.44, "wavenumbers_cm-1": "62i 67 76 83 87 121 127 143 157 165 185 236 249 285 306", "structure_Å": "Nb1 0.00 0.00 0.94; Cl2 0.20 2.41 1.92; Cl3 -0.24 -3.46 2.14; Cl4 -2.20 -0.72 2.00; Cl5 1.98 -0.31 2.43; Si(s) -0.16 -0.11 -1.58; Nb(s) -2.49 -1.10 -0.59; Nb(s) 0.65 2.43 -0.65; Si(s) 1.64 -1.59 -0.63; Si(s) -0.58 -2.86 0.14; Si(s) 2.55 0.77 0.00; Si(s) -1.84 1.43 -0.07"}}, "doubts": ["Some of these results are doubtful; see the notes after them."], "notes_on_the_results": {"doubts": ["NbCl3* moves distant atoms of the slab by up to 0.94 Å, so its energy may include a change of the face itself."]}, "run_times": ["a search for a fragment's poses with the learned potential PET-MAD (92 atoms): 886 s on 16 vCPUs (AMD EPYC).", "a search for a step's saddles with the learned potential PET-MAD (92 atoms): 499 s on 16 vCPUs (AMD EPYC).", "rev-vdW-DF2 search for a saddle and its ends in our DFT code, with the learned potential PET-MAD choosing the steps, 2 runs (92 atoms): 508 to 1,246 s each on 16 vCPUs (AMD EPYC).", "rev-vdW-DF2 relaxation of a slab in our DFT code (87 atoms): 33 s on 16 vCPUs (AMD EPYC).", "rev-vdW-DF2 single point on a slab in our DFT code, with a search for lower electronic states, 3 runs (87 to 92 atoms): 16 to 300 s each on 16 vCPUs (AMD EPYC).", "r²SCAN+rVV10 single point on a slab in our DFT code, with a search for lower electronic states, 2 runs (87 to 92 atoms): 89 to 213 s each on 16 vCPUs (AMD EPYC).", "optB88-vdW single point on a slab in our DFT code, with a search for lower electronic states, 2 runs (87 to 92 atoms): 48 to 82 s each on 16 vCPUs (AMD EPYC).", "RPBE single point on a slab in our DFT code, with a search for lower electronic states, 2 runs (87 to 92 atoms): 24 to 51 s each on 16 vCPUs (AMD EPYC).", "searches for saddles and their ends with a learned potential, and not DFT (92 atoms): 13 s on one shared H100.", "rev-vdW-DF2 force constants of an adsorbate by finite differences in our DFT code (92 atoms): 561 s on 16 vCPUs (AMD EPYC)."]}